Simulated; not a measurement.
{"formula": "MnCl2·4H2O", "space_group": "P2_1/c", "property": "magnetic ground state among collinear orders", "method": {"name": "r²SCAN+U+rVV10 (U = 1.7 eV on Mn)", "program": "dft", "known_error": "On oxides and halides with a U in our tests, it told rightly whether a magnet has a net moment or is an antiferromagnet in 158 of 184, missed measured ordered moments by 0.3 μB on average, and gave an order to 10 of 11 that really have none. Its competing phases and elements may have used any of our builds. Put on one zero, their energies agreed within 0.13 meV per atom in nine of ten, but about one magnetic run in fifty ended in another state."}, "notes": ["The moments are spins alone, and a site's is that within a sphere whose radius is about 0.4 of its atom's shortest bond.", "In our tests on oxides of divalent Mn or Ni, the gap in r²SCAN with a U was mostly too narrow, by up to 1.8 eV."], "caution": "Some of these results are doubtful; see the notes after them.", "values": {"magnetic_order": "antiferromagnetic", "kind_of_order_is_decided_in_this_method": false, "net_moment_μB_per_formula_unit": 0.0, "site_moments_μB": {"Mn": [4.27, -4.27]}, "list_of_orders": [{"order": "the ground state's order (spins opposed in none of the Mn–Mn pairs at 5.49 Å, none at 5.60 Å, half at 6.04 Å and all at 6.15 Å)", "energy_meV_per_magnetic_atom": -0.5}, {"order": "spins opposed in half of the Mn–Mn pairs at 5.49 Å, half at 5.60 Å, 1/4 at 6.04 Å and all at 6.15 Å", "energy_meV_per_magnetic_atom": -0.3}, {"order": "spins opposed in none of the Mn–Mn pairs at 5.49 Å, all at 5.60 Å, all at 6.04 Å and none at 6.15 Å", "energy_meV_per_magnetic_atom": -0.3}, {"order": "spins opposed in half of the Mn–Mn pairs at 5.49 Å, half at 5.60 Å, 3/4 at 6.04 Å and none at 6.15 Å", "energy_meV_per_magnetic_atom": -0.3}, {"order": "spins opposed in all of the Mn–Mn pairs at 5.49 Å, all at 5.60 Å, half at 6.04 Å and none at 6.15 Å", "energy_meV_per_magnetic_atom": -0.3}, {"order": "parallel spins", "energy_meV_per_magnetic_atom": 0}]}, "structure": {"cell": {"a": 6.049, "b": 9.28, "c": 11.684, "beta": 110.83}, "sites": [["Mn", "4e", 0.2494, 0.1683, 0.2375], ["O", "4e", 0.044, 0.6155, 0.1965], ["O", "4e", 0.1687, 0.5339, 0.6374], ["O", "4e", 0.4808, 0.729, 0.3395], ["O", "4e", 0.5023, 0.5291, 0.1292], ["H", "4e", 0.0141, 0.6493, 0.1126], ["H", "4e", 0.068, 0.512, 0.1913], ["H", "4e", 0.0118, 0.5736, 0.5965], ["H", "4e", 0.2785, 0.5801, 0.6049], ["H", "4e", 0.321, 0.6925, 0.2938], ["H", "4e", 0.3682, 0.5562, 0.0575], ["H", "4e", 0.4811, 0.1957, 0.0758], ["H", "4e", 0.5028, 0.0758, 0.6391], ["Cl", "4e", 0.0346, 0.6897, 0.9365], ["Cl", "4e", 0.3513, 0.1314, 0.8887]], "relaxed_in": "r²SCAN+U+rVV10 (U = 1.7 eV on Mn)", "starting_structure": "a measured one from the Crystallography Open Database"}, "measured": ["The measured magnetic order is antiferromagnetic, down to 0.4 K, from an anomaly in thermal expansion, on a single crystal (Gonano et al., Journal of Applied Physics, 1968).", "A real order can be non-collinear, or repeat over a longer distance than any of the few arrangements that are calculated."], "ground_state": {"method": "r²SCAN+U+rVV10", "program": "dft", "energy_above_hull_meV_per_atom": 0}, "notes_on_the_results": {"notes": ["By their coarse meshes of k-points, the list's energies can be several meV off.", "The lowest orders that were compared lie within 1 meV per magnetic atom of each other, so in this method the crystal would order only below about 10 K, if at all, unless other pairs of spins couple more strongly.", "Its volume ends 6% smaller than in the measured structure from which it began. The calculation leaves out thermal and zero-point expansion.", "The magnetic order is undecided, since the lowest states are too close to rank with confidence. One of them has a net moment of 2.5 μB per formula unit, and the values are for another. Spins are parallel out to 5.60 Å, and opposed in half of the Mn–Mn pairs at 6.04 Å and in all at 6.15 Å. The spins form alternating (001) layers, 5.5 Å apart.", "This is the lowest state found from 13 collinear starts. The list's distances and energies, per Mn, are from rougher runs with fewer k-points, on the structure relaxed from parallel spins. With the full k-points, and relaxed only where that promised a gain, this state lies 0.5 meV per Mn below parallel spins. Relaxing this order promised next to no gain, so its structure is the one to which the parallel start relaxed. The gap depends on the order: in r²SCAN+U+rVV10 and on the same k-points, another state, with a net moment of 2.5 μB per formula unit, has a gap that is 0.19 eV narrower. In the rougher runs, an opposed order at −0.5 meV per Mn has a gap in r²SCAN+U+rVV10 that is 0.29 eV wider than parallel spins'. The list leaves out further states, from −0.2 up."]}}